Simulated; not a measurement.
{"material": "Fe₃Si on c-BN(001)", "family": "contacts to nitride semiconductors", "design": {"semiconductor": "c-BN", "face": "(001)", "contact": "Fe3Si"}, "name": "Fe₃Si on c-BN(001)", "semiconductor": "c-BN", "semiconductor_face": "(001)", "contact": "Fe3Si", "contact_structure": "D0₃", "contact_space_group": "Fm-3m", "spin": "parallel moments", "terminating_element": null, "segregated_element": null, "method": "Periodic cells of alternating semiconductor and contact, each with two interfaces and its own orientation of the contact, which takes the strain. The learned potential PET-MAD chose each cell's endings and arrangement. Our DFT code then relaxed all but the semiconductor's middle in r²SCAN (PAW, 480 eV). A barrier joins r²SCAN's Fermi level to the bulk's HSE06 band edges through the electrostatic potential in that middle, with spin–orbit coupling in the valence edge. It and the interface energy are means of the cell's two interfaces. The interface energy is against the bulk semiconductor and the strained contact, whose strain energy is the learned potential's, at the chemical potentials given, which are in the middle of any range that is left free, and against the pure element for any added atoms. That with no reservoir has each cell at the potentials that favour it least, of those that the two crystals allow. A relaxation has settled once its forces are under 0.12 eV/Å and the next step promises under 0.03 eV, or once they are under 0.35 eV/Å and two steps have gained under 0.03 eV.", "check_against_measurements": {"summary": "This method failed its comparison with measurements on such contacts. Against published electron barriers of 13 contacts on GaN and AlN, it was 1.16 eV off (root mean square), though studies of n-type and p-type layers differ by more than that among themselves. Within one study, the difference between two contacts was 1.00 eV off, which is worse than the 0.42 eV of predicting none. AlGaN₂, BN, most compounds and interface energies are unchecked. That comparison came before the search was made to favour stoichiometric faces, and a rerun of most of its cases was still worse than predicting none. The calculated gaps of GaN and AlN are 3.15 and 5.61 eV, against a measured 3.43 (Liu et al., MRS Proceedings) and 6.02 (Physical Review B 82, 075208, 2010). So these values are this method's, and aren't known to be a real contact's.", "properties": {}}, "notes": ["with one cell, the barrier is that of the arrangement found, and another search could give a different one", "every interface is clean and at 0 K; the search lets the outer 3 to 4 Å of each crystal mix, which for a reactive metal can take up most or all of the contact, as that may be only 11 Å thick", "the search is short and can miss the lowest arrangement, and the barriers have no image lowering or band bending", "the k-mesh is shifted to leave out the zone's centre, so states at a band's very edge aren't sampled; a negative barrier means that the Fermi level lies in the band, and its size is rough", "VASP supplied the band edges' small steps from the k-mesh to the true extrema, and the spin–orbit shift", "in choosing the cells, any more or less N than a stoichiometric face has was priced at whichever end of the semiconductor's range of chemical potentials favours it least", "the learned potential has no spin; in r²SCAN the moments were set parallel and no other order was tried, though the real crystal may be antiferromagnetic or nonmagnetic"], "caution": "Some of these results are doubtful; see the notes after them.", "electron_barrier_eV": 3.38, "hole_barrier_eV": 2.4, "hse06_band_gap_eV": 5.78, "interface_energy_J_per_m2": 4.69, "interface_energy_with_no_reservoir_J_per_m2": 4.76, "values_are": "means over the cells", "cells_without_a_result": 0, "barrier_standard_error_eV": 0.27, "barrier_standard_error_is": "from the 0.27 eV by which such a contact's cells usually scatter", "chemical_potentials_against_the_elements_eV": {"B": -1.32, "N": -1.32, "Fe": -0.14, "Si": -0.41}, "cells": [{"contact_face": "(100)", "contact_strains_percent": [1.6, 1.6], "area_angstrom2": 32.6, "formula": "B40Fe28N40Si10", "electron_barrier_eV": 3.38, "hole_barrier_eV": 2.4, "interface_energy_J_per_m2": 4.69, "rough_electron_barriers_at_the_semiconductors_upper_and_lower_faces_from_the_field_in_its_middle_eV": [3.18, 3.58], "k_mesh": [6, 6, 1], "largest_force_eV_per_angstrom": 0.603, "relaxation_settled": false, "thickest_mixed_layer_angstrom": 0.0, "contact_atoms": 38, "contact_atoms_over_3.6_angstrom_from_the_semiconductors": 24, "structure_from_the_learned_potential": {"lattice_angstrom": [[2.555, 5.11, 0.0], [-5.11, 2.555, 0.0], [1.638, -2.087, 27.255]], "species": ["Si", "Si", "Fe", "Fe", "Fe", "Fe", "Fe", "Fe", "Fe", "Si", "Si", "B", "B", "N", "N", "N", "N", "N", "B", "B", "B", "B", "B", "N", "N", "N", "N", "N", "B", "B", "B", "B", "B", "N", "N", "N", "N", "N", "B", "B", "B", "B", "B", "N", "N", "N", "N", "N", "B", "B", "B", "B", "B", "N", "N", "N", "N", "N", "B", "B", "B", "B", "B", "N", "N", "N", "N", "N", "B", "B", "B", "B", "B", "N", "N", "N", "N", "N", "B", "B", "B", "B", "B", "N", "N", "N", "N", "N", "B", "B", "B", "Fe", "Fe", "Fe", "Fe", "Fe", "Si", "Si", "Fe", "Fe", "Fe", "Fe", "Si", "Si", "Fe", "Fe", "Fe", "Fe", "Fe", "Fe", "Si", "Si", "Fe", "Fe", "Fe", "Fe", "Fe", "Fe"], "cartesian_positions_angstrom": [[0.217, 4.508, -10.427], [-3.638, 3.332, -10.433], [-2.429, 5.722, -10.349], [-1.088, 1.741, -10.304], [-0.712, 6.488, -9.24], [-1.57, 3.676, -9.158], [2.128, 5.126, -9.13], [0.794, 2.69, -9.042], [0.168, 5.006, -7.788], [-2.53, 5.184, -7.648], [-2.472, 2.494, -7.5], [0.08, 2.584, -7.198], [2.352, 5.148, -7.163], [-0.015, 1.292, -6.339], [-2.551, 6.45, -6.332], [-2.583, 3.858, -6.31], [0.03, 6.341, -6.289], [-0.004, 3.768, -6.29], [-1.261, 6.381, -5.43], [-1.278, 3.833, -5.419], [-3.83, 3.837, -5.406], [1.265, 3.827, -5.406], [-1.292, 1.269, -5.39], [-3.83, 2.551, -4.515], [-1.277, 5.107, -4.515], [-1.281, 2.553, -4.503], [-3.826, 5.111, -4.505], [1.283, 5.1, -4.502], [0.004, 5.109, -3.605], [-2.554, 2.557, -3.607], [-2.551, 5.111, -3.604], [0.004, -0.005, -3.605], [0.0, 2.56, -3.605], [0.0, 6.387, -2.71], [-2.555, 3.832, -2.71], [-2.555, 6.387, -2.71], [0.0, 1.278, -2.71], [0.0, 3.832, -2.71], [1.278, 3.832, -1.807], [-1.278, 1.278, -1.807], [-1.278, 3.832, -1.807], [-1.278, 6.387, -1.807], [-3.832, 3.832, -1.807], [1.278, 5.11, -0.903], [-1.278, 2.555, -0.903], [-1.278, 5.11, -0.903], [-3.832, 2.555, -0.903], [-3.832, 5.11, -0.903], [-2.555, 5.11, 0.0], [0.0, 0.0, 0.0], [0.0, 2.555, 0.0], [0.0, 5.11, 0.0], [-2.555, 2.555, 0.0], [-2.555, 6.387, 0.903], [0.0, 1.278, 0.903], [0.0, 3.832, 0.903], [0.0, 6.387, 0.903], [-2.555, 3.832, 0.903], [-1.278, 3.832, 1.807], [-1.278, 6.387, 1.807], [-3.832, 3.832, 1.807], [1.278, 3.832, 1.807], [-1.278, 1.278, 1.807], [-1.278, 5.11, 2.71], [-3.832, 2.555, 2.71], [-3.832, 5.11, 2.71], [1.278, 5.11, 2.71], [-1.278, 2.555, 2.71], [0.001, 2.564, 3.598], [-0.001, 5.113, 3.604], [-2.556, 2.562, 3.606], [-2.55, 5.113, 3.61], [-0.0, 0.006, 3.604], [0.002, 1.293, 4.505], [-2.556, 6.39, 4.512], [-0.008, 6.388, 4.507], [0.001, 3.832, 4.512], [-2.538, 3.839, 4.522], [-1.289, 1.324, 5.384], [1.267, 3.812, 5.394], [-3.818, 3.832, 5.405], [-1.282, 6.407, 5.416], [-1.245, 3.812, 5.443], [-3.854, 2.571, 6.279], [1.251, 5.101, 6.292], [-1.27, 2.534, 6.301], [-3.783, 5.116, 6.334], [-1.256, 5.126, 6.376], [0.022, 0.174, 7.07], [-2.542, 4.976, 7.185], [0.008, 5.303, 7.199], [-2.477, 2.617, 7.726], [-0.114, 2.177, 7.765], [1.39, 3.962, 8.017], [0.524, 5.919, 9.091], [-3.094, 4.574, 9.106], [-4.671, 2.753, 9.119], [-0.837, 3.946, 9.128], [-0.209, 2.025, 10.355], [1.315, 3.99, 10.361], [-1.443, 5.837, 10.402], [-2.586, 2.723, 10.371], [-1.91, 0.897, 11.641], [-3.252, 4.727, 11.649], [-4.67, 2.634, 11.503], [-0.824, 3.935, 11.524], [-2.62, 2.876, 12.914], [1.221, 4.16, 12.935], [-0.13, 1.856, 12.937], [-1.413, 5.72, 12.914], [-0.764, 3.706, 14.212], [-4.605, 2.456, 14.23], [-3.249, 4.895, 14.18], [-1.986, 1.046, 14.187], [-1.346, 5.59, 15.465], [-0.084, 1.795, 15.518], [1.175, 4.324, 15.515], [-2.696, 3.038, 15.504]]}, "structure_relaxed_in_r2scan": {"lattice_angstrom": [[2.555, 5.11, 0.0], [-5.11, 2.555, 0.0], [1.839, -2.326, 28.216]], "species": ["Si", "Si", "Fe", "Fe", "Fe", "Fe", "Fe", "Fe", "Fe", "Si", "Si", "B", "B", "N", "N", "N", "N", "N", "B", "B", "B", "B", "B", "N", "N", "N", "N", "N", "B", "B", "B", "B", "B", "N", "N", "N", "N", "N", "B", "B", "B", "B", "B", "N", "N", "N", "N", "N", "B", "B", "B", "B", "B", "N", "N", "N", "N", "N", "B", "B", "B", "B", "B", "N", "N", "N", "N", "N", "B", "B", "B", "B", "B", "N", "N", "N", "N", "N", "B", "B", "B", "B", "B", "N", "N", "N", "N", "N", "B", "B", "B", "Fe", "Fe", "Fe", "Fe", "Fe", "Si", "Si", "Fe", "Fe", "Fe", "Fe", "Si", "Si", "Fe", "Fe", "Fe", "Fe", "Fe", "Fe", "Si", "Si", "Fe", "Fe", "Fe", "Fe", "Fe", "Fe"], "cartesian_positions_angstrom": [[0.072, 4.722, -10.638], [-3.804, 3.515, -10.727], [-2.599, 5.863, -10.746], [-1.24, 2.045, -10.639], [-0.846, 6.717, -9.37], [-1.821, 3.957, -9.316], [2.08, 5.193, -9.21], [0.672, 2.786, -9.134], [0.011, 4.908, -7.917], [-2.658, 5.163, -7.603], [-2.492, 2.518, -7.542], [0.122, 2.574, -7.166], [2.492, 5.149, -7.212], [-0.008, 1.273, -6.348], [-2.553, 6.465, -6.352], [-2.566, 3.848, -6.303], [0.031, 6.369, -6.324], [0.007, 3.735, -6.282], [-1.25, 6.386, -5.448], [-1.253, 3.83, -5.431], [-3.819, 3.819, -5.407], [1.265, 3.834, -5.416], [-1.303, 1.267, -5.42], [-3.827, 2.547, -4.503], [-1.288, 5.107, -4.531], [-1.271, 2.554, -4.518], [-3.813, 5.1, -4.518], [1.275, 5.104, -4.521], [-0.007, 5.111, -3.623], [-2.536, 2.554, -3.612], [-2.55, 5.112, -3.608], [-0.008, -0.004, -3.616], [0.01, 2.556, -3.618], [0.0, 6.387, -2.71], [-2.555, 3.832, -2.71], [-2.555, 6.387, -2.71], [0.0, 1.278, -2.71], [0.0, 3.832, -2.71], [1.278, 3.832, -1.807], [-1.278, 1.278, -1.807], [-1.278, 3.832, -1.807], [-1.278, 6.387, -1.807], [-3.832, 3.832, -1.807], [1.278, 5.11, -0.903], [-1.278, 2.555, -0.903], [-1.278, 5.11, -0.903], [-3.832, 2.555, -0.903], [-3.832, 5.11, -0.903], [-2.555, 5.11, 0.0], [0.0, 0.0, 0.0], [0.0, 2.555, 0.0], [0.0, 5.11, 0.0], [-2.555, 2.555, 0.0], [-2.555, 6.387, 0.903], [0.0, 1.278, 0.903], [0.0, 3.832, 0.903], [0.0, 6.387, 0.903], [-2.555, 3.832, 0.903], [-1.278, 3.832, 1.807], [-1.278, 6.387, 1.807], [-3.832, 3.832, 1.807], [1.278, 3.832, 1.807], [-1.278, 1.278, 1.807], [-1.278, 5.11, 2.71], [-3.832, 2.555, 2.71], [-3.832, 5.11, 2.71], [1.278, 5.11, 2.71], [-1.278, 2.555, 2.71], [-0.002, 2.575, 3.611], [-0.002, 5.113, 3.621], [-2.554, 2.567, 3.617], [-2.55, 5.126, 3.622], [-0.002, 0.016, 3.617], [-0.012, 1.303, 4.516], [-2.545, 6.401, 4.529], [-0.014, 6.393, 4.521], [0.01, 3.838, 4.541], [-2.536, 3.846, 4.526], [-1.296, 1.344, 5.422], [1.279, 3.838, 5.424], [-3.824, 3.848, 5.417], [-1.278, 6.411, 5.45], [-1.252, 3.844, 5.47], [-3.872, 2.58, 6.292], [1.256, 5.125, 6.337], [-1.27, 2.572, 6.314], [-3.786, 5.124, 6.33], [-1.268, 5.149, 6.431], [0.042, 0.162, 7.122], [-2.592, 5.025, 7.214], [0.005, 5.332, 7.228], [-2.493, 2.69, 7.746], [-0.079, 2.169, 7.768], [1.316, 4.032, 8.191], [0.52, 6.071, 9.258], [-3.068, 4.644, 9.267], [-4.553, 2.541, 9.247], [-0.802, 3.734, 9.357], [-0.071, 1.773, 10.596], [1.275, 4.17, 10.606], [-1.37, 5.585, 10.714], [-2.621, 2.83, 10.66], [-1.927, 1.02, 12.03], [-3.262, 4.831, 12.015], [-4.558, 2.384, 12.053], [-0.713, 3.609, 12.04], [-2.63, 2.958, 13.433], [1.195, 4.238, 13.409], [-0.062, 1.71, 13.448], [-1.34, 5.538, 13.406], [-0.72, 3.602, 14.797], [-4.575, 2.298, 14.794], [-3.249, 4.911, 14.781], [-1.987, 1.051, 14.789], [-1.328, 5.502, 16.168], [-0.009, 1.655, 16.153], [1.192, 4.26, 16.19], [-2.685, 2.995, 16.141]]}}], "notes_on_the_results": {"notes": ["the relaxation of cell 1 stopped before it had settled, so those values aren't a fully relaxed interface's", "the search could add or remove atoms at the chemical potentials given, as if from a reservoir, and the interface energy includes what that gained; had the two crystals been their only source, with pure elements left over, the same cells would give 4.76 J/m², or less if those elements reacted in turn"]}, "run_times": ["structure search with the learned potential PET-MAD (118 atoms): 899 s on 16 vCPUs (AMD EPYC).", "r²SCAN relaxation in our DFT code (118 atoms): 1,240 s on 16 vCPUs (Intel Xeon).", "r²SCAN single point in our DFT code (118 atoms): 1,818 s on 16 vCPUs (Intel Xeon)."]}